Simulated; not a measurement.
{"formula": "CaAcOsO6", "space_group": "P312", "property": "plasma frequency and Fermi velocity", "method": {"name": "r²SCAN", "program": "The DFT code and BoltzTraP2 26.3.1", "known_error": "In our tests on 28 metals, its plasma frequencies missed the measured ones by 13% in the median and were mostly too high, most of all in the magnets Fe and FeSn, at 1.7 and 2.6 times the measured."}, "notes": ["BoltzTraP2 interpolated the bands from 522 irreducible k-points. The sums over the Fermi surface are at 300 K, without spin–orbit coupling. The plasma frequency is Drude's, unscreened. All electrons are taken to have one mean free path λ, which isn't calculated. Correlations that make electrons heavier are left out.", "These are the figures of the magnetic order that is given, and can change much with that order.", "The remaining notes are on the crystal's structure and ground state.", "Without a U, r²SCAN can turn an insulating oxide or halide with moments into a metal.", "The magnetic orders were compared without spin–orbit coupling, which is strong on Os, and can change which is lowest.", "r²SCAN can give a metal moments that are too large, or that the real one lacks, and can choose the wrong order."], "caution": "The crystal's structure or ground state is in some doubt; see the notes after the results.", "structure": {"cell": {"a": 5.555, "c": 5.151}, "sites": [["Ca", "1a", 0, 0, 0], ["Ac", "1d", "1/3", "2/3", 0.5], ["Os", "1e", "2/3", "1/3", 0], ["O", "6l", 0.388, 0.0564, 0.7902]], "relaxed_in": "r²SCAN", "starting_structure": "a calculated one from the Alexandria database"}, "values": {"plasma_frequency_eV": 1.1, "rms_fermi_velocity_1e5_m_per_s": 1.15, "resistivity_times_mean_free_path_1e-16_ohm_m2": 51.3, "lowest_plasma_frequency_eV": 0.93, "highest_plasma_frequency_eV": 1.38, "resistivity_times_mean_free_path_along_best_axis_1e-16_ohm_m2": 33.3, "resistivity_times_mean_free_path_along_worst_axis_1e-16_ohm_m2": 70.5, "spin_polarisation_of_current_percent": 100}, "ground_state": {"method": "r²SCAN", "program": "dft", "energy_above_hull_meV_per_atom": 33, "magnetic_order": "ferromagnetic"}, "notes_on_the_results": {"notes": ["The plasma frequency is 0.93 eV in the ab plane and 1.38 along c, with a root mean square of 1.10.", "The resistivity times λ is 70.5 × 10⁻¹⁶ Ω m² in the ab plane and 33.3 along c, with a harmonic mean of 51.3.", "The mean plasma frequency is 1.10 eV for the majority spin and 0.01 eV for the minority spin, which add in squares. In these sums the two spins have 0.53 and 0.00 states per eV and atom. With one relaxation time, the current's spin polarisation is 100%, in favour of the majority spin.", "The remaining notes are on the crystal's structure and ground state.", "The Os ions lie on a symmetry axis and, by a rough count from the net moment, may have their d level partly filled. Uniform strains that split it led to no clearly lower state, but no run started from a Jahn–Teller distortion that alternates from ion to ion. So r²SCAN could have missed a gap that needs such a distortion, or an order of the orbitals or charges.", "Spin–orbit coupling takes the ground state's density of states at the Fermi level from 0.55 to 0.43 per eV per atom."]}, "run_times": {"this_property": ["r²SCAN single point with band energies, 5 runs (9 atoms, 768 k-points, spin-polarised): from 30 s (bands at 320 k-points) to 84 s (bands at 205 k-points) on 16 vCPUs, summing to 4.7 min.", "BoltzTraP2, band interpolation and Boltzmann transport, 3 runs (9 atoms, 4 bands): from 4 s (88 irreducible k-points) to 5 s (522 irreducible k-points) on 4 vCPUs (AMD EPYC), summing to 13 s.", "Together these used 75 vCPU-minutes."]}}